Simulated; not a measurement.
{"formula": "BaSnSiS4", "space_group": "P2_1/m", "property": "electronic permittivity and Born charges", "method": {"name": "HSE06 perturbation theory, with the ions held, on the structure from r²SCAN+rVV10", "program": "dft", "known_error": "In our tests of HSE06 on 19 crystals without moments, the electronic permittivity was typically 2% from the measured one, and at worst 35% too low."}, "notes": ["The indices and the reflectance, at normal incidence, hold well below the gap and above the vibrations, and the polarisability is by Clausius and Mossotti's relation. A single permittivity is a mean over directions, and the single index and the reflectance follow from the mean electronic permittivity. The principal indices are listed lowest first, and the birefringence is their spread.", "Tensors have x along a and y in the plane of a and b, and a Born tensor is that of the atom at its site's listed position, with a row for each direction of the field. An element's sites are numbered in the structure's order.", "The values leave out spin–orbit coupling.", "The remaining notes are on the crystal's structure and ground state.", "The gap in r²SCAN+rVV10 is typically 20 to 30% too narrow, by our tests."], "caution": "Some of these results are doubtful; see the notes after them.", "values": {"electronic_permittivity": 5.77, "refractive_index": 2.4, "principal_refractive_indices": [2.357, 2.42, 2.429], "birefringence": 0.072, "reflectance_below_the_gap": 0.17, "electronic_polarisability_Å3_per_formula_unit": 25.6, "electronic_permittivity_tensor": [[5.75, 0, 0.15], [0, 5.9, 0], [0.15, 0, 5.66]], "born_charges_e": [{"site": "Ba", "mean": 3.03, "tensor": [[2.56, 0, -0.02], [0, 2.71, 0], [-0.28, 0, 3.81]]}, {"site": "Sn", "mean": 3.23, "tensor": [[3.21, 0, 0.22], [0, 3.11, 0], [0.59, 0, 3.37]]}, {"site": "Si", "mean": 2.56, "tensor": [[2.64, 0, 0.18], [0, 3.23, 0], [-0.34, 0, 1.8]]}, {"site": "S1", "mean": -2.15, "tensor": [[-2.33, 0, 0.42], [0, -1.67, 0], [0.49, 0, -2.46]]}, {"site": "S2", "mean": -2.25, "tensor": [[-2.81, 0, -0.31], [0, -1.7, 0], [-0.39, 0, -2.24]]}, {"site": "S3", "mean": -2.21, "tensor": [[-1.63, -0.1, -0.25], [-0.19, -2.84, 0.61], [-0.04, 0.34, -2.14]]}]}, "structure": {"cell": {"a": 6.291, "b": 6.634, "c": 9.07, "beta": 112.49}, "sites": [["Ba", "2e", 0.1706, 0.25, 0.4129], ["Sn", "2e", 0.3008, 0.25, 1.0103], ["Si", "2e", 0.7104, 0.25, 0.7886], ["S", "2e", 0.9416, 0.25, 0.6711], ["S", "2e", 0.8967, 0.25, 0.0423], ["S", "4f", 0.5007, 0.0086, 0.2766]], "relaxed_in": "r²SCAN+rVV10", "starting_structure": "a calculated one from the Alexandria database"}, "ground_state": {"method": "r²SCAN+rVV10", "program": "dft", "energy_above_hull_meV_per_atom": 21, "magnetic_order": "none"}, "notes_on_the_results": {"notes": ["The structure's stability wasn't tested in HSE06. In r²SCAN+rVV10 a vibration at Γ is imaginary, at 22i cm⁻¹."]}, "run_times": {"this_property": ["HSE06 single point (14 atoms, 18 k-points): 12 s on 16 vCPUs (AMD EPYC).", "HSE06 DFPT permittivity and Born charges with their ground state (14 atoms, 18 k-points, 144-point k-mesh for the field's response in a reduced basis, 6×6×6 k-mesh for the sum of the electric susceptibility, 2×2×2 k-mesh for the exact exchange in that response): 34 min on 32 vCPUs (AMD EPYC).", "Together these used 18 vCPU-hours."]}}